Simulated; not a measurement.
{"formula": "TlCuPuS3", "space_group": "Cmcm", "property": "refractive index and optical absorption", "method": {"name": "r²SCAN by independent particles, moved to HSE06's gap, without excitons, local fields, phonons or spin–orbit coupling", "program": "dft", "known_error": "We have no test on magnets, and in our tests on 54 other crystals with direct gaps over 1.2 eV, it missed the refractive index measured below the gap by 3% on average."}, "notes": ["Spin–orbit coupling, which is left out, splits a partly filled f shell, and may change the gap and this spectrum markedly.", "The onsets share the error of HSE06's gap. We have no test on such magnets, and in our tests on four magnetic dioxides of actinides HSE06 missed the measured gap by 0.3 eV on average.", "Coordinates of k are in the reciprocal axes of the conventional cell.", "The remaining notes are on the crystal's structure and ground state.", "A partly filled 5f shell has several states in r²SCAN, and a calculation can end in one that is up to 0.1 eV per atom above the lowest, with another gap and another ranking of the magnetic orders.", "r²SCAN puts the filled 5f levels of plutonium too high and the empty ones too low, so the real gap may be much wider than r²SCAN's.", "r²SCAN can choose the wrong magnetic order, or give one to a crystal that really has none."], "caution": "Some of these results are doubtful; see the notes after them.", "values": {"refractive_index_at_long_wavelengths": 2.88, "electronic_permittivity": 8.32, "refractive_index_at_589_nm": 3.62, "refractive_index_at_589_nm_by_polarisation": {"along a": 3.75, "along b": 2.75, "along c": 4.27}, "birefringence_at_long_wavelengths": 0.525, "birefringence_at_589_nm": 1.516, "abbe_number": null, "onset_of_direct_absorption_at_1_per_μm_eV": 1.72, "onset_above_band_gap_eV": 0.73, "onset_of_direct_absorption_at_10_per_μm_eV": 1.81, "direct_absorption_at_589_nm_per_μm": 21, "efficiency_of_an_ideal_solar_cell_0.5_μm_thick_by_direct_absorption_percent": 14.1}, "structure": {"cell": {"a": 3.986, "b": 13.914, "c": 10.329}, "sites": [["Tl", "4c", 0, 0.2558, 0.25], ["Cu", "4c", 0, 0.5366, 0.25], ["Pu", "4a", 0, 0, 0], ["S", "4c", 0, 0.9416, 0.25], ["S", "8f", 0, 0.3774, 0.5615]], "relaxed_in": "r²SCAN", "starting_structure": "a calculated one from the Open Quantum Materials Database"}, "ground_state": {"method": "r²SCAN", "program": "dft", "energy_above_hull_meV_per_atom": 0, "magnetic_order": "ferromagnetic", "kind_of_order_is_decided_in_this_method": false}, "notes_on_the_results": {"notes": ["Every transition is moved up by 1.04 eV, which makes the least direct gap 1.50 eV, as in HSE06. The band gap in HSE06 is 0.98 eV, and without phonons nothing is absorbed between the two.", "The transition across r²SCAN's least direct gap, at a point near k = (0.23, 1, 0), is forbidden or nearly so: its Kane energy 2|p|²/m is under 0.01 eV. The first transition at that point whose mean Kane energy is 1 eV or more lies 2.81 eV higher.", "Some polarisation reaches 1 per μm at 1.70 eV, and at 1.83 eV all of them do, a spread of 0.12 eV. By axis, it is first reached at 1.70 eV along a, 1.83 eV along b and 1.73 eV along c.", "Up to 9 eV, the mean ε₂, smoothed by 0.1 eV, has peaks of 8.8 at 2.2 eV and 9.1 at 5.4 eV.", "Light of 589 nm lies above the direct gap, so the index there is the real part of a complex one, which we haven't tested and which can change fast with the wavelength. The mean index doesn't rise from 656 nm to 486, where it is 3.78 and 2.18, so it has no Abbe number.", "Sunlight (AM1.5G) offers 49.1 mA/cm² above the band gap of 0.98 eV, of which a film 500 nm thick on a mirror, with no reflection at its front, absorbs 22.7 by direct transitions. With only the radiative loss of a perfect absorber with that gap, a film's efficiency would be 14.1%. With so indirect a gap a real film also absorbs with a phonon's help, as silicon does, and could be far more efficient. That is as uncertain as the absorption near the edge.", "The shift exceeds the gap that it corrects, so the strength of the absorption near the edge is uncertain. Where that absorption is strong, the index is uncertain too, even at long wavelengths. In a magnet one shift for all transitions is crude, and those within an ion's own shell, which colour many such crystals, are missing. With Tl and Pu, spin–orbit coupling could lower the edge by anything from almost nothing to about 1.2 eV, and no value from this spectrum is corrected for that. If p, d or f levels of Tl and Pu form a band edge, spin–orbit coupling mixes them, which can brighten a weak or forbidden transition, though not one that parity forbids, and can shrink the spread between polarisations. r²SCAN misplaces the f levels of Pu, so the transitions from or to them are unreliable.", "The remaining notes are on the crystal's structure and ground state.", "The ground state's moments on plutonium are the spins alone, without the orbital moments that spin–orbit coupling brings. The real moments on plutonium, and their order, may be quite different, or they may vanish.", "The magnetic order is undecided, since the lowest states are too close to rank with confidence."]}, "run_times": {"this_property": ["HSE06 single point with band energies, 2 runs (12 atoms, 24 k-points, bands at 5 k-points, spin-polarised): 5.9 to 7.8 min each on 16 vCPUs (AMD EPYC).", "PBEsol+U single point, 2 runs (12 atoms, 12 k-points, spin-polarised): 15 to 97 s each on 4 vCPUs (Intel Xeon).", "PBEsol+U search for the lowest filling of the orbitals (12 atoms, 12 k-points, spin-polarised, light settings): 1.7 min on 4 vCPUs (Intel Xeon).", "r²SCAN single point with independent-particle optics, 2 runs (12 atoms, 144 k-points, spin-polarised): 50 s (1 k-point for the optics, 40 empty bands) and 5.3 min (77 empty bands, k·p interpolation between the k-points) on 16 vCPUs.", "Together these used 5.5 vCPU-hours."]}}